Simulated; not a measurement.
{"formula": "InGa3P4", "space_group": "P-43m", "property": "phonon spectrum", "method": {"name": "harmonic phonons by finite displacements in r²SCAN", "program": "The DFT code for the forces and phonopy 4.13 for the interpolation, with our own scripts for the force constants and sums", "known_error": "In our tests of r²SCAN on insulators without moments, the highest optical frequency at Γ, without any longitudinal shift, was typically 1.3% from the measured one (91 crystals) and the entropy at 298 K 1.2% (62), with nine in ten within about 6 and 4%, but one soft polar mode was 30% too low."}, "notes": ["The force constants are from frozen waves at 6 distinct wavevectors, on a superlattice that is at least 19 Å across.", "The LO–TO splitting is from Born charges and ε∞ found by perturbation theory with r²SCAN.", "The optical frequencies at Γ are without the shift of the longitudinal modes.", "The sums over the modes are given whether or not the crystal survives to each temperature, and leave out anharmonicity and thermal expansion.", "An instability between the calculated wavevectors could be missed, as could a weak one to a uniform strain.", "The Debye temperature is that of a Debye spectrum with the same mean frequency, and can lie far from the usual one, which rests on the sound waves.", "The dispersion's lines are in the reciprocal axes of the conventional cell, and run from Γ up to the wave that doubles the primitive cell. A point with * is interpolated, which is least sure for the lowest branches, and can make a real mode imaginary. At ζ = 0 the longitudinal modes have their shift for that direction.", "The remaining notes are on the crystal's structure and ground state.", "The gap in r²SCAN is typically 20 to 30% too narrow, by our tests."], "structure": {"cell": {"a": 5.566}, "sites": [["In", "1a", 0, 0, 0], ["Ga", "3c", 0, 0.5, 0.5], ["P", "4e", 0.2602, 0.2602, 0.2602]], "relaxed_in": "r²SCAN", "starting_structure": "an ordered model of a disordered alloy, made by putting other elements into a structure from the Materials Project or the Crystallography Open Database and relaxing it with the learned potential PET-OMat"}, "values": {"has_imaginary_modes": false, "highest_frequency_cm-1": 384, "optical_frequencies_at_gamma_cm-1": [87, 87, 87, 106, 106, 106, 233, 233, 233, 336, 336, 336, 340, 340, 340, 349, 349, 350, 350, 350, 368], "highest_longitudinal_frequency_at_gamma_cm-1": 379, "frequencies_at_zone_boundary_cm-1": {"R": [66, 66, 66, 80, 80, 81, 81, 81, 213, 213, 213, 228, 338, 338, 338, 338, 338, 338, 342, 342, 359, 359, 359, 368], "X": [76, 76, 89, 89, 102, 122, 135, 135, 151, 160, 202, 202, 315, 325, 335, 335, 340, 340, 351, 351, 369, 371, 373, 384], "M": [80, 80, 93, 94, 106, 124, 124, 129, 177, 177, 178, 191, 331, 332, 332, 332, 334, 339, 339, 344, 372, 372, 377, 380]}, "dispersion_cm-1": {"(ζ, 0, 0)": {"ζ = 0": [0, 0, 0, 87, 87, 87, 106, 106, 106, 233, 233, 233, 336, 336, 336, 340, 340, 349, 349, 350, 350, 350, 368, 379], "ζ = 1/8*": [28, 28, 40, 89, 89, 91, 108, 108, 110, 227, 230, 230, 331, 336, 336, 341, 341, 341, 351, 351, 353, 354, 371, 378], "ζ = 1/4*": [51, 51, 78, 91, 91, 100, 116, 117, 117, 210, 220, 220, 323, 333, 336, 336, 341, 341, 351, 351, 360, 361, 375, 378], "ζ = 3/8*": [68, 68, 90, 90, 100, 120, 122, 129, 129, 185, 208, 208, 317, 327, 336, 336, 341, 341, 351, 351, 366, 367, 374, 382], "ζ = 1/2": [76, 76, 89, 89, 102, 122, 135, 135, 151, 160, 202, 202, 315, 325, 335, 335, 340, 340, 351, 351, 369, 371, 373, 384]}, "(ζ, ζ, 0)": {"ζ = 0": [0, 0, 0, 87, 87, 87, 106, 106, 106, 233, 233, 233, 336, 336, 336, 340, 340, 349, 349, 350, 350, 350, 368, 379], "ζ = 1/8*": [30, 40, 60, 89, 92, 95, 107, 110, 116, 222, 225, 226, 330, 333, 336, 340, 341, 343, 345, 350, 357, 359, 373, 378], "ζ = 1/4": [54, 72, 93, 96, 102, 109, 117, 119, 133, 197, 204, 211, 325, 330, 335, 335, 340, 340, 344, 347, 367, 368, 376, 380], "ζ = 3/8*": [72, 86, 94, 99, 103, 115, 124, 132, 157, 179, 188, 197, 327, 330, 332, 333, 336, 339, 343, 344, 372, 372, 377, 381], "ζ = 1/2": [80, 80, 93, 94, 106, 124, 124, 129, 177, 177, 178, 191, 331, 332, 332, 332, 334, 339, 339, 344, 372, 372, 377, 380]}, "(ζ, ζ, ζ)": {"ζ = 0": [0, 0, 0, 87, 87, 87, 106, 106, 106, 233, 233, 233, 336, 336, 336, 340, 340, 349, 349, 350, 350, 350, 368, 379], "ζ = 1/8*": [38, 38, 76, 90, 90, 102, 105, 117, 117, 219, 219, 223, 330, 330, 336, 340, 340, 342, 346, 346, 361, 361, 375, 377], "ζ = 1/4*": [61, 61, 90, 90, 101, 106, 129, 129, 149, 194, 194, 207, 329, 329, 336, 337, 341, 341, 343, 343, 369, 369, 370, 379], "ζ = 3/8*": [68, 68, 84, 84, 87, 90, 104, 104, 196, 201, 201, 216, 334, 334, 336, 337, 340, 340, 342, 342, 362, 365, 365, 374], "ζ = 1/2": [66, 66, 66, 80, 80, 81, 81, 81, 213, 213, 213, 228, 338, 338, 338, 338, 338, 338, 342, 342, 359, 359, 359, 368]}}, "density_of_states": {"bin_width_cm-1": 20, "percent_of_modes": [0, 0, 1, 6, 12, 8, 7, 1, 2, 6, 5, 1, 0, 0, 0, 1, 20, 13, 14, 2]}, "mean_frequency_cm-1": 238, "mean_frequency_by_element_cm-1": {"In": 132, "Ga": 174, "P": 312}, "debye_temperature_of_the_mean_frequency_K": 456, "widest_gap_cm-1": 82, "branch_groups": [{"branches": 12, "range_cm-1": [0, 233], "kinetic_energy_percent": {"Ga": 62, "In": 22, "P": 15}}, {"branches": 12, "range_cm-1": [315, 384], "kinetic_energy_percent": {"P": 85, "Ga": 13}}], "zero_point_energy_meV_per_atom": 44.2, "vibrational_free_energy_meV_per_atom": {"50 K": 44, "100 K": 41, "200 K": 27, "298 K": 3, "600 K": -110, "1000 K": -318}, "vibrational_entropy_J_per_K_mol_atoms": {"50 K": 2.5, "100 K": 8.2, "200 K": 18.9, "298 K": 27.2, "600 K": 43.4, "1000 K": 55.9}, "isochoric_heat_capacity_J_per_K_mol_atoms": {"50 K": 5.3, "100 K": 11.6, "200 K": 19.1, "298 K": 21.9, "600 K": 24.1, "1000 K": 24.6}, "isochoric_specific_heat_at_298_K_J_per_g_K": 0.392, "mean_on_site_force_constant_N_per_m": {"In": 170, "Ga": 158, "P": 192}, "rms_displacement_along_one_axis_at_298_K_Å": {"In": 0.088, "Ga": 0.086, "P": 0.081}, "rms_displacement_along_one_axis_at_0_K_Å": {"In": 0.039, "Ga": 0.042, "P": 0.047}}, "ground_state": {"method": "r²SCAN", "program": "dft", "energy_above_hull_meV_per_atom": 25, "magnetic_order": "none"}, "notes_on_the_results": {"notes": ["The zone's boundary is listed only where a wave doubles the cell. The softest mode there has 67% of its kinetic energy on In, 18% on P and 15% on Ga. In moves furthest."]}, "run_times": {"this_property": ["r²SCAN single point, 5 runs (8 atoms, 128 k-points): 7 to 15 s each on 4 vCPUs (AMD EPYC), summing to 58 s.", "r²SCAN single point, 24 runs: from 8 s (16 atoms, 64 k-points) to 26 s (32 atoms, 32 k-points) on 16 vCPUs (AMD EPYC), summing to 6.6 min.", "r²SCAN DFPT permittivity and Born charges with their ground state (8 atoms, 5×5×5 k-mesh, 7×7×7 k-mesh for the density and further k-points of its own for the field's response): 45 s on 4 vCPUs (AMD EPYC).", "phonopy, phonon spectrum and thermal properties from given force constants (8 atoms): 2 s on 4 vCPUs (AMD EPYC).", "phonopy, phonon density of states from given force constants (8 atoms): 1 s on 4 vCPUs (Intel Xeon).", "phonopy, phonon dispersion from given force constants (8 atoms): 1 s on 4 vCPUs (Intel Xeon).", "Together these used 1.9 vCPU-hours."]}}